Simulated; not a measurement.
{"formula": "Ra2CrNbO6", "space_group": "Fm-3m", "property": "magnetic ordering temperature, exchange couplings and magnons", "method": {"name": "r²SCAN+U (U = 1 eV on Cr) fit to collinear orders' energies, with a classical Monte Carlo", "program": "The DFT code and UppASD 6.0.2", "known_error": "On oxides and fluorides with a U it was mostly too low, and came within a quarter of the measured ordering temperature for 7 of 9 in our first test but only 1 of 11 in a second, where it gave 0.1 to 2 times the measured one, and it was far too high for a ferromagnetic iodide."}, "notes": ["These values belong to the calculated collinear order, which may well not be the real one, and another order would have others.", "The couplings are from the energies of collinear orders, with the relaxed crystal held. 10 runs were made, in cells of up to 40 atoms. The k-meshes have 16 to 36 points.", "The model leaves out anisotropy, which can hold a collinear order against a small gain.", "The Curie–Weiss temperature is much rougher than an ordering temperature, and can have the wrong sign where couplings compete.", "A coupling's neighbours are the number of such pairs that an atom of its first site has, on average.", "With the same couplings, quantum spins S would have mean-field and Curie–Weiss temperatures (S + 1)/S times as large as these classical ones.", "With a U the couplings and magnons may still be too strong. Classical spins order too low, which can hide that in the temperature.", "The values leave out spin–orbit coupling.", "The remaining notes are on the crystal's structure and ground state.", "Nearly all the compounds of Ra from which the hull is built are copies of like elements' compounds, so a missing competing phase is likelier than usual.", "In our tests on oxides, the gap in r²SCAN with a U missed measured ones by 0.5 eV on average, and was about as often too wide as too narrow.", "r²SCAN+U can choose the wrong magnetic order, or give one to a crystal that really has none."], "caution": "Some of these results are doubtful; see the notes after them.", "structure": {"cell": {"a": 8.171}, "sites": [["Ra", "8c", 0.25, 0.25, 0.25], ["Cr", "4a", 0, 0, 0], ["Nb", "4b", 0.5, 0.5, 0.5], ["O", "24e", 0.2528, 0, 0]], "relaxed_in": "r²SCAN+U (U = 1 eV on Cr)", "starting_structure": "a guess, made by putting other elements into a known structure and scaling its cell"}, "values": {"neel_temperature_K": null, "mean_field_temperature_K": null, "curie_weiss_temperature_K": -111, "model_keeps_the_order": false, "magnon_bandwidth_meV": null, "mean_spins_with_what_they_induce_μB": {"Cr": 3.0}, "chief_couplings": [{"pair": "Cr–Cr", "distance_Å": 5.78, "neighbours": 12, "spins": "67% opposed", "J_meV": -2.14}, {"pair": "Cr–Cr", "distance_Å": 8.17, "neighbours": 6, "spins": "parallel", "J_meV": -0.5}]}, "ground_state": {"method": "r²SCAN+U", "program": "dft", "energy_above_hull_meV_per_atom": 26, "magnetic_order": "antiferromagnetic"}, "notes_on_the_results": {"notes": ["They are fitted to E = −Σ J e·e over pairs of unit vectors, so a positive J favours parallel spins. There are 2 couplings, out to 8.2 Å, which take in those of longer bonds. The fit misses the energies by 0.08 meV per spin, where those energies span 18 meV per spin. One of the orders lies 1.1 meV per spin below the calculated order.", "All of one atom's couplings add up to: Cr +5.56 meV. In such a sum each counts as positive where it favours this order. In the model, parallel spins lie 17 meV per spin above this order, with the structure held.", "Cooled in UppASD, the model ends in another collinear order, 0.99 meV per spin below this order. That gain is 26.3% of the cooled state's energy. In that state the Cr–Cr pairs at 5.78 Å that are opposed in this order have a mean cosine of −0.50, and the Cr–Cr pairs at 5.78 Å that are parallel in this order have a mean cosine of 0.00.", "In a classical Monte Carlo (UppASD) the cooled state orders at 11 K, against 29 K in mean field. Since that state isn't the collinear order that was calculated, neither of its temperatures is given as a value.", "The remaining notes are on the crystal's structure and ground state.", "The crystal lies 26 meV per atom above another structure of this formula, one built by analogy with a form of Ba₂CrNbO₆, in space group P6_3/mmc.", "In rougher runs, whose k-points may differ, another magnetic order lies only 1.4 meV per Cr above the one that is given, and has a gap in r²SCAN+U that is about 0.5 eV wider."]}, "run_times": {"this_property": ["r²SCAN+U single point, 8 runs (spin-polarised): from 13 s (20 atoms, 36 k-points) to 98 s (40 atoms, 16 k-points) on 4 vCPUs, summing to 6.6 min.", "r²SCAN+U single point, 2 runs (40 atoms, 16 k-points, spin-polarised): 17 to 20 s each on 16 vCPUs (AMD EPYC).", "UppASD, classical Heisenberg Monte Carlo temperature scan with the model's ground state (2 spins and 18 couplings per cell, supercells of some thousands of spins): 25 s on 16 vCPUs (Intel Xeon).", "Together these used 43 vCPU-minutes."]}}